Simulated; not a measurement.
{"formula": "ScCo2IrB", "space_group": "P4/mmm", "property": "orbital make-up of the electronic states", "method": {"name": "r²SCAN, with Löwdin's projections of the states", "program": "our DFT code", "known_error": "In our tests on 61 crystals, our DFT code and VASP agreed within 0.05 eV on a centre and 1 point on a share nine times in ten, but another choice of orbitals often changes a share by 10 to 60% of itself, and typically moves a centre by 0.1 eV, or by 0.3 for an early metal's d and 0.7 for a metal's p."}, "notes": ["Our DFT code projects the states on free atoms' orbitals, made orthogonal by Löwdin's method, and our own script averages over energy, so counts and shares are approximate.", "A shell's centre is the mean energy of the middle 80% of its filled states, over all its element's atoms, and its marks are the means around their 10% and 90% points. Its count includes its share of the bonds, so a formally empty shell has one too.", "Energies are from the Fermi level, and states are counted down to −12 eV, or −17 for Sc 3d and B 2p. A shell may have gaps between its marks, so its centre is a mean and needn't be a level. Weight in a distant band can pull a mark far out, and the centre too.", "Densities of states are of both spins, and are converged to about 5%, except beside narrow peaks and in dips. Those at the Fermi level are averaged over about 0.1 eV, so beside a steep edge they take in its tail.", "The rest of the states lies in shells that aren't named, such as most elements' outer s, or in no orbital, as between the atoms. Most metals' empty p shells aren't projected on, so their neighbours' counts and shares take in part of that weight.", "The d shell of Sc is wide enough to take in part of the neighbours' states, so its weight in the filled states and at the Fermi level can be too high.", "These states are calculated without spin–orbit coupling, which would split Ir 5d.", "The remaining notes are on the crystal's structure and ground state.", "r²SCAN puts the magnetic metals Cr, Fe and Co too low in energy beside many of their compounds, so one that has been made can seem unstable, most of all where that element is among its competing phases.", "r²SCAN can give a metal moments that are too large, or that the real one lacks, and can choose the wrong order."], "values": {"filled_shells": {"Sc 3d": {"electrons_per_atom": 1.8, "centre_eV": -2.78, "lower_mark_eV": -5.3, "upper_mark_eV": -1.0}, "Co 3d": {"electrons_per_atom": 7.8, "centre_eV": -2.33, "lower_mark_eV": -4.5, "upper_mark_eV": -0.9}, "Ir 5d": {"electrons_per_atom": 8.0, "centre_eV": -3.64, "lower_mark_eV": -6.1, "upper_mark_eV": -1.5}, "B 2p": {"electrons_per_atom": 2.8, "centre_eV": -4.91, "lower_mark_eV": -7.0, "upper_mark_eV": -1.8}}, "states_at_the_fermi_level_per_eV_per_atom": 0.32, "mean_states_per_eV_per_atom_in_ranges_from_the_fermi_level": {"−1.5 to 0 eV": 0.83, "−0.3 to 0 eV": 0.33, "0 to 0.3 eV": 0.32, "0 to 1.5 eV": 0.56}, "shares_at_the_fermi_level_percent": {"Co 3d": 59, "Ir 5d": 17, "Sc 3d": 8, "B 2p": 5, "the rest": 11}, "states_at_the_fermi_level_per_eV_per_atom_of_its_element": {"Sc 3d": 0.13, "Co 3d": 0.48, "Ir 5d": 0.27, "B 2p": 0.088}}, "structure": {"cell": {"a": 3.926, "c": 4.059}, "sites": [["Sc", "1a", 0, 0, 0], ["Co", "2e", 0, 0.5, 0.5], ["Ir", "1c", 0.5, 0.5, 0], ["B", "1d", 0.5, 0.5, 0.5]], "relaxed_in": "r²SCAN", "starting_structure": "a calculated one from the Alexandria database"}, "ground_state": {"method": "r²SCAN", "program": "our DFT code", "energy_above_hull_meV_per_atom": 111, "magnetic_order": "antiferromagnetic"}, "notes_on_the_results": {"notes": ["Within 1.5 eV of the Fermi level the density of states, per eV and atom and averaged over about 0.1 eV, is highest (1.44) at −1.10 eV. Within 1.5 eV of the Fermi level it is lowest (0.30) at −0.35 eV."]}, "run_times": {"this_property": ["Our DFT code, r²SCAN single point with density of states (10 atoms, 405 k-points, 2,312-point k-mesh for the density of states, spin-polarised): 22 s on 16 vCPUs (AMD EPYC)."]}}